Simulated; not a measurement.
{"material": "amorphous Sb₃₁As₂₆Se₃₂Te₁₁", "family": "infrared chalcogenide glasses", "design": {"base": "Se", "second": "Te", "second_percent": 11, "third": "Sb", "third_percent": 31, "fourth": "As", "fourth_percent": 26}, "nominal_atomic_percent": {"As": 26.0, "Sb": 31.0, "Se": 32.0, "Te": 11.0}, "method": "One cell of this glass, which learned potentials quenched from the melt and DFT then relaxed. One cell's values scatter about the glass's. The melts were cooled under a load, which was chosen to bring six trial glasses near their measured densities. So fast a quench leaves more disorder than a real glass has, and the composition may really crystallise or unmix. VASP then calculated the cells in r²SCAN+rVV10 at one k-point, without spin. A cell counts as relaxed if no force is over 0.15 eV/Å. A learned potential proposes how the ions follow a strain or a field, and directions in which it slides are pinned. That can leave one cell's modulus a fifth too high. The moduli are Voigt's averages, an upper bound. Neighbours are counted within 0.4 Å of the sum of their covalent radii but not across four-membered rings, and their means are over the atoms. The mean bond length averages each kind of bond's median. The formation energy is from the elements' crystals and molecules, whose runs had their own cutoff and k-meshes, with no correction. The electrons' responses are plain r²SCAN's. The spectrum is of independent electrons on a finer mesh, with the empty bands raised by HSE06's shift. Tauc's line is fitted where α is 100,000 to 400,000 per cm. The index is at 1550 nm, from that spectrum alone. The index leaves out the defects' absorption, below the Tauc gap or under 0.25 eV in r²SCAN. A nearly gapless cell's index can be a fifth from the others'.", "check_against_measurements": {"summary": "Against measurements on chalcogenide films and glasses, this method's mean error, and its root-mean-square error in a change, were: density 3% low and 4% (32 cases, and 1 with no value); Young's modulus 14% low and 20% (32 cases); index 7% high and 11% (18 cases); dielectric constant κ 4% high and 24% (8 cases, and 2 with no value); Tauc gap 22% low and 29% (27 cases). Over amorphous materials of all sorts, they were 1% high and 2% for 50 bond lengths, and 1% high and 13% for 53 coordination numbers. Between like materials the Tauc gap did no better than predicting no change. There were too few cases to judge dielectric constant κ. No formation energy or thermal conductivity was compared.", "properties": {"density": {"bar": "met", "least_change_taken_as_resolved": "10%"}, "Young's modulus": {"bar": "missed, with an error in a change of 20%, against a bar of 13% and 44% for predicting no change", "least_change_taken_as_resolved": "22%"}, "refractive index": {"bar": "missed, with an error in a change of 11%, against a bar of 3.5% and 22% for predicting no change", "least_change_taken_as_resolved": "13%"}, "mean bond length": {"bar": "missed, with an error in a change of 2.7% among films, against a bar of 2% and 22% for predicting no change", "least_change_taken_as_resolved": "4%"}, "mean coordination number": {"bar": "missed, with an error in a change of 13% (15% among films), against a bar of 10% and 69% for predicting no change", "least_change_taken_as_resolved": "17%"}}, "failed": {"Tauc gap, between like materials": "an error in a change of 29%, against a bar of 9% and 24% for predicting no change"}}, "atoms_in_the_cell": {"As": 26, "Sb": 32, "Se": 32, "Te": 11}, "density_g_per_cm3": 5.207, "youngs_modulus_gpa": 19.565, "mean_coordination": 2.733, "mean_bond_length_angstrom": 2.654, "formation_energy_ev_per_atom": -0.03, "bulk_modulus_gpa": 16.707, "shear_modulus_gpa": 7.497, "failures": [], "structure_from_the_learned_potential": {"cubic_cell_side_angstrom": 14.505, "positions_angstrom": {"As": [[8.952, 1.95, 7.225], [7.537, 11.53, 10.24], [7.078, 9.002, 4.41], [4.679, 8.964, 14.157], [9.692, 13.757, 8.802], [0.822, 5.715, 4.233], [14.391, 6.75, 2.193], [2.726, 9.836, 12.92], [10.482, 1.086, 10.334], [11.779, 13.753, 7.547], [5.038, 7.16, 11.655], [1.428, 10.879, 6.858], [9.378, 9.48, 13.557], [8.565, 7.856, 11.867], [0.62, 3.637, 8.29], [7.435, 3.879, 7.46], [7.96, 11.007, 7.117], [9.988, 11.825, 10.381], [1.495, 0.521, 2.643], [3.232, 5.864, 12.77], [12.867, 11.934, 13.196], [13.784, 1.6, 7.899], [12.893, 0.565, 9.998], [3.3, 7.062, 0.518], [1.273, 7.854, 5.396], [5.857, 10.502, 5.943]], "Sb": [[13.783, 2.554, 0.701], [7.428, 9.167, 9.007], [11.676, 8.175, 14.026], [3.878, 13.762, 6.6], [7.642, 3.666, 3.319], [5.857, 6.118, 9.293], [7.725, 13.985, 6.683], [3.78, 9.264, 10.508], [13.253, 8.655, 3.652], [6.108, 13.239, 13.389], [4.913, 2.86, 7.131], [13.511, 11.771, 1.322], [9.098, 2.366, 14.068], [12.079, 11.15, 7.103], [2.439, 12.445, 13.615], [5.357, 6.835, 4.843], [7.35, 5.963, 13.391], [1.625, 2.324, 10.377], [9.947, 13.792, 12.294], [3.81, 3.258, 3.395], [0.937, 8.15, 14.349], [7.496, 10.695, 2.211], [2.704, 2.223, 13.813], [2.102, 6.698, 7.78], [13.053, 5.217, 5.629], [12.045, 5.577, 1.637], [9.491, 9.363, 5.66], [8.128, 14.432, 2.148], [0.663, 13.202, 5.713], [13.481, 5.185, 9.674], [10.458, 3.99, 11.224], [11.535, 0.142, 4.987]], "Se": [[3.296, 11.728, 8.104], [12.712, 3.369, 2.944], [1.498, 8.227, 9.84], [1.251, 0.334, 8.691], [12.81, 4.506, 13.844], [7.932, 5.169, 5.537], [8.591, 12.575, 0.373], [5.633, 12.71, 4.858], [1.876, 1.849, 4.585], [10.294, 1.237, 1.64], [6.629, 10.846, 12.352], [7.517, 0.097, 11.664], [0.302, 12.84, 12.145], [13.794, 2.208, 11.59], [4.506, 7.809, 7.689], [6.779, 1.876, 0.522], [13.069, 9.689, 12.386], [4.221, 4.128, 9.38], [3.657, 4.729, 5.646], [5.924, 1.937, 4.381], [11.679, 9.953, 1.757], [8.249, 8.528, 0.955], [13.167, 11.769, 4.811], [11.388, 6.853, 4.407], [1.966, 12.812, 3.49], [1.049, 10.169, 1.547], [4.608, 3.944, 13.398], [3.836, 13.686, 11.853], [9.223, 4.862, 0.411], [14.237, 11.167, 8.564], [1.534, 3.828, 1.008], [10.067, 2.339, 5.172]], "Te": [[5.815, 5.598, 2.279], [3.862, 0.65, 1.417], [9.734, 7.858, 8.06], [10.93, 6.913, 11.323], [11.179, 4.013, 8.493], [3.289, 8.641, 3.932], [4.755, 10.872, 1.515], [7.636, 4.046, 11.278], [5.665, 0.057, 8.648], [13.416, 7.21, 7.661], [9.581, 12.79, 4.269]]}}, "structure_relaxed_by_dft": {"cubic_cell_side_angstrom": 14.608, "positions_angstrom": {"As": [[9.143, 1.556, 7.065], [7.563, 11.635, 10.303], [6.978, 8.881, 4.309], [4.738, 8.943, 14.138], [9.593, 13.735, 8.545], [0.528, 5.924, 4.192], [14.308, 7.329, 2.363], [2.851, 9.941, 12.844], [10.63, 1.333, 10.391], [11.904, 13.879, 7.789], [5.081, 6.909, 11.727], [1.686, 10.958, 7.102], [9.412, 9.706, 13.618], [8.554, 7.975, 12.031], [0.568, 3.871, 8.34], [7.549, 3.472, 7.346], [7.381, 10.923, 7.248], [10.026, 11.93, 10.28], [1.266, 0.484, 2.59], [3.193, 5.729, 12.816], [13.032, 12.285, 13.57], [14.042, 1.644, 8.275], [13.084, 0.918, 10.489], [3.266, 7.088, 0.402], [1.325, 7.988, 5.375], [5.474, 10.186, 5.814]], "Sb": [[13.586, 2.955, 0.407], [7.209, 9.164, 9.3], [11.806, 8.439, 13.735], [4.13, 13.673, 6.684], [7.604, 3.38, 3.211], [5.874, 5.821, 9.379], [8.034, 13.711, 6.276], [3.875, 9.012, 10.464], [12.793, 8.838, 3.946], [6.263, 13.389, 13.536], [5.007, 2.498, 6.996], [13.687, 11.852, 1.563], [9.112, 2.267, 14.197], [12.481, 11.297, 7.416], [2.671, 12.57, 13.858], [5.448, 6.528, 4.943], [7.532, 5.932, 13.625], [1.788, 2.947, 10.517], [10.055, 13.973, 12.169], [3.636, 3.211, 3.419], [1.017, 8.402, 14.193], [7.572, 10.771, 2.294], [2.616, 2.118, 13.761], [2.006, 6.734, 7.718], [12.858, 5.446, 5.624], [12.052, 6.103, 1.498], [9.138, 9.488, 5.834], [8.333, 14.429, 2.246], [0.968, 13.278, 5.889], [13.517, 5.43, 9.727], [10.668, 3.813, 11.502], [12.046, 0.146, 5.208]], "Se": [[3.624, 11.724, 8.319], [12.57, 3.815, 2.664], [1.489, 8.242, 9.864], [1.559, 0.735, 9.153], [13.106, 5.217, 13.865], [8.098, 4.824, 5.471], [8.729, 12.606, 0.418], [5.219, 12.326, 4.681], [1.646, 1.82, 4.539], [10.409, 1.207, 1.645], [6.667, 10.999, 12.449], [7.604, 0.137, 11.726], [0.376, 13.441, 12.828], [13.929, 2.798, 11.736], [4.538, 7.572, 7.768], [6.82, 1.655, 0.612], [13.422, 10.159, 12.523], [4.444, 3.695, 9.4], [3.524, 4.577, 5.691], [5.743, 1.736, 4.249], [11.719, 10.153, 1.885], [8.497, 8.701, 1.001], [13.61, 11.719, 5.085], [11.042, 6.857, 4.376], [1.94, 12.946, 3.478], [1.177, 10.348, 1.387], [4.568, 3.863, 13.55], [3.958, 13.914, 12.055], [9.294, 4.71, 0.608], [0.092, 11.782, 8.744], [1.431, 3.737, 0.84], [10.539, 2.264, 5.271]], "Te": [[5.82, 5.401, 2.315], [3.632, 0.576, 1.351], [9.104, 7.575, 7.898], [10.94, 7.393, 11.213], [11.224, 4.176, 8.745], [3.409, 8.269, 3.828], [4.846, 10.813, 1.428], [7.813, 4.03, 11.54], [6.049, 0.044, 8.502], [13.4, 7.405, 7.622], [10.093, 12.911, 4.318]]}}, "run_times": ["melt and quench on a learned NEP in LAMMPS, and an anneal on PET-MAD-S 1.6, 6 runs (99 to 101 atoms): 1,042 to 1,089 s each on 4 vCPUs (Intel Xeon).", "r²SCAN+rVV10 relaxation in VASP, 6 runs (99 to 101 atoms): 309 to 1,557 s each on 16 vCPUs (AMD EPYC, Intel Xeon).", "r²SCAN response to a field in VASP, 4 runs (99 to 101 atoms): 1,604 to 5,087 s each on 16 vCPUs (AMD EPYC, Intel Xeon).", "r²SCAN+rVV10 elastic constants in VASP, 6 runs (99 to 101 atoms): 659 to 1,147 s each on 16 vCPUs (AMD EPYC, Intel Xeon).", "HSE06 levels in VASP, 4 runs (99 to 101 atoms): 157 to 279 s each on 16 vCPUs (AMD EPYC, Intel Xeon).", "r²SCAN optical spectrum in VASP, 4 runs (99 to 101 atoms): 375 to 502 s each on 16 vCPUs (AMD EPYC, Intel Xeon).", "r²SCAN+rVV10 force constants in VASP, 3 runs (99 to 101 atoms): 551 to 2,365 s each on 16 vCPUs (AMD EPYC)."]}